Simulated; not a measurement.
{"material": "amorphous SiO₂/largely crystalline HfO₂ with an oxide layer of Hg, at 3.6×10¹⁴ cations/cm²", "family": "thinner and thicker dipole layers between amorphous silica and largely crystalline hafnia", "design": {"dopant": "Hg", "codopant": null, "share": 50, "cations": 4}, "added_cations_1e14_per_cm2": {"Hg": 3.63}, "method": "Learned potentials made this structure. NEP89 quenched the two films, and PET-MAD relaxed them, and then, with every mass set to 25 u, melted the middle of the stack at 5000 K, held it at 3200 K for 4.5 ps, cooled it to 1400 K in 9 ps and then to 100 K, and relaxed it. r²SCAN at 500 eV (PAW, Γ point, dipole correction) then relaxed it for up to 12 steps, towards 0.12 eV/Å. Atoms tagged 0 stayed where the potentials put them, and those tagged 2 moved as one body. The undoped stacks' and crystalline oxides' values were calculated beforehand in the DFT code, with the same PAW files. A threshold shift is the vacuum step of a blank, which is the same stack with a layer of HfO₂, less this stack's. The blank's layer has as many cations as this one. What HSE06 adds to the blank is taken from a blank with eight. No cell was tested for whether bonds still join the silica to the hafnia.", "check_against_measurements": "At this dose the method failed its check. With La, Al and Y, mean shifts from the blank were 0.165 V off, where predicting no shift gives 0.166, though the three came out in the measured order. From the stack with no layer, which wasn't the check's zero, they were 0.05 V off. The measured values were interpolated or scaled from other doses, and the other elements and quantities are unchecked at this one. No measured shift was compared for Hg.", "limits": "There is no silicon channel, gate metal or fixed charge, and the layer was put at the interface by hand. The potentials have no explicit long-range electrostatics. PET-MAD's energies favour large dipoles more than r²SCAN's do, so it probably exaggerates differences between layers. The slab's free faces can set its gap. The melt's height is fixed by an assumed volume for each oxide, which the added thickness mostly repeats.", "note": "This is one small glass. Its step scatters from glass to glass by 0.6 to 1.2 V, depending on the layer, so only the mean of many is a prediction. A state's shares are as the DFT code divides it among the atoms, and another division would give other shares.", "zero_of_the_shifts": "The blank only adds HfO₂ to HfO₂, which should shift nothing, yet its vacuum step lies 0.21 ± 0.05 V from that of the stack with no layer, for an unknown cause. So the zero of these shifts is unsure by about that much, and those from the blank were mostly more negative than the measured ones.", "threshold_shift_of_all_cells_V": {"mean": -0.625, "standard_error": 0.087, "cells": 96, "mean_from_the_stack_with_no_layer": -0.365}, "r2SCAN": {"vacuum_step_hafnia_less_silica_eV": -0.89, "slab_gap_eV": 1.909, "highest_filled_state_shares": {"O": 0.96, "Si": 0.0, "Hf": 0.04, "Hg": 0.0}, "lowest_empty_state_shares": {"O": 0.48, "Si": 0.01, "Hf": 0.06, "Hg": 0.45}, "threshold_shift_V": -1.004, "largest_force_left_eV_per_angstrom": 0.078, "dopants": {"Hg": {"effective_coordination_number": 2.51, "oxygen_bond_angstrom": 2.111, "share_of_its_oxygens_on_Si": 0.38, "share_of_its_oxygens_on_Hf": 0.75}}, "Si_O_Si_bridges": 43, "oxygens_on_one_Si": 10, "O_O_bonds": 0}, "structure_from_the_learned_potentials": {"cell_angstrom": [10.5, 10.5, 28.0], "elements": "O O O Si O Si O Si O O O Si Si O Si O Si O O Si O O O Si Si O O O Si Si O Si O Si O Si O Si O Si O O Si O Si O O O O Si O O O O O O O O O O Si O Si O Si O O O O O Si O O O O O Hf O Hf Hf Hf Hf O O O O Hf O O Hf O O Hf O O Hf O O Hf O O O Hf O O O O Hf O Hf Hf O O O Hf O Hf O Hf O Hf O O Hf O O O O O O O O O O Hf Hf O Hf O Hf O O Hf O Hg O O Hg Hg Hg O O", "tags": "00010110010111000001011011011100011010101001101101001010110000110101000111112111221121212222221222112111212122122211121211122221211211212212211211111111", "positions_angstrom": [[5.747, 2.725, 7.78], [1.735, 3.892, 5.812], [0.318, 4.396, 7.958], [6.016, 3.39, 9.215], [6.294, 5.914, 7.64], [3.485, 4.358, 10.63], [2.122, 3.974, 9.836], [0.259, 4.372, 6.331], [9.318, 0.576, 5.55], [8.236, 5.275, 12.282], [5.131, 6.697, 5.544], [9.726, 8.385, 11.441], [0.869, 4.882, 9.404], [0.232, 1.696, 12.656], [8.843, 1.992, 6.21], [10.344, 5.91, 5.927], [7.461, 5.685, 8.742], [9.013, 8.357, 6.19], [1.593, 8.544, 7.914], [6.701, 7.798, 10.879], [6.5, 4.325, 5.589], [5.533, 8.712, 10.166], [10.142, 9.707, 12.263], [5.953, 2.95, 6.191], [1.507, 7.944, 9.382], [6.21, 7.041, 12.265], [3.918, 0.04, 8.777], [10.294, 4.89, 10.658], [9.835, 5.391, 12.134], [4.213, 8.93, 9.172], [9.634, 3.344, 5.72], [9.035, 6.769, 6.392], [1.346, 0.962, 8.582], [4.392, 2.158, 15.813], [2.362, 8.06, 18.878], [6.416, 5.857, 6.011], [0.168, 8.408, 10.131], [2.049, 9.017, 6.431], [6.068, 2.327, 10.43], [10.226, 0.905, 8.613], [7.064, 6.514, 10.012], [4.352, 7.884, 7.883], [3.193, 3.701, 6.54], [1.451, 6.366, 9.221], [6.717, 5.525, 12.778], [0.735, 9.336, 5.574], [2.914, 8.452, 10.083], [3.207, 5.716, 11.445], [9.304, 1.963, 7.779], [5.359, 2.816, 11.822], [8.743, 6.346, 7.964], [9.842, 10.011, 7.886], [5.524, 1.007, 15.474], [4.4, 3.028, 5.626], [8.129, 8.531, 11.114], [3.531, 5.275, 7.021], [4.776, 4.412, 9.587], [3.772, 3.048, 11.573], [7.236, 1.981, 5.875], [2.794, 10.474, 6.539], [9.833, 9.723, 6.286], [7.792, 6.409, 5.436], [9.732, 0.757, 11.8], [5.62, 1.78, 12.989], [3.943, 6.858, 6.647], [9.845, 0.94, 10.185], [7.516, 4.09, 9.059], [10.104, 7.022, 12.278], [2.828, 7.73, 5.833], [3.059, 2.506, 7.662], [2.815, 0.906, 7.891], [3.112, 2.076, 14.778], [1.887, 0.263, 18.31], [2.963, 5.615, 17.84], [7.063, 8.912, 16.69], [0.222, 8.571, 16.714], [0.532, 5.632, 22.133], [2.262, 3.253, 18.916], [7.47, 2.198, 18.291], [0.475, 3.802, 18.168], [2.283, 8.296, 21.028], [7.531, 5.632, 22.133], [5.884, 4.323, 12.138], [3.953, 8.792, 13.945], [7.532, 6.885, 20.55], [5.77, 8.304, 18.977], [9.281, 8.296, 21.031], [6.136, 0.495, 18.479], [7.529, 4.161, 20.745], [5.778, 3.045, 21.035], [0.53, 9.411, 20.746], [9.28, 4.484, 22.56], [7.532, 0.38, 22.139], [7.529, 1.634, 20.558], [7.008, 9.473, 14.229], [0.531, 0.379, 22.14], [5.786, 9.733, 22.561], [2.281, 4.482, 22.563], [0.494, 7.422, 18.42], [8.632, 1.995, 14.746], [7.534, 9.413, 20.742], [0.037, 5.654, 17.893], [7.163, 0.948, 13.914], [5.48, 5.526, 18.138], [5.776, 1.677, 22.512], [0.403, 3.364, 16.266], [2.279, 6.925, 22.501], [0.225, 10.482, 17.302], [5.781, 6.928, 22.503], [4.03, 5.632, 22.131], [4.203, 7.176, 18.111], [4.028, 4.159, 20.743], [9.279, 9.731, 22.564], [9.282, 1.675, 22.512], [0.027, 2.286, 14.569], [8.793, 0.499, 17.839], [6.449, 5.236, 16.349], [2.278, 1.672, 22.514], [7.43, 9.45, 18.496], [5.778, 4.487, 22.557], [3.878, 0.267, 18.557], [5.751, 3.046, 18.983], [7.38, 3.543, 16.858], [2.279, 3.042, 21.038], [0.531, 6.884, 20.548], [4.031, 6.885, 20.548], [2.283, 9.73, 22.559], [4.757, 3.744, 16.134], [9.283, 6.926, 22.505], [5.086, 7.104, 16.169], [0.543, 0.639, 15.514], [0.531, 1.632, 20.556], [3.886, 1.854, 17.364], [6.566, 5.461, 14.354], [9.279, 3.044, 21.037], [4.074, 3.97, 18.175], [4.028, 1.633, 20.556], [5.784, 8.296, 21.029], [9.29, 3.014, 18.894], [4.033, 0.38, 22.139], [4.036, 9.412, 20.745], [8.232, 6.317, 16.375], [5.388, 8.969, 15.587], [0.531, 4.159, 20.746], [3.596, 7.254, 12.635], [9.302, 8.448, 18.924], [10.465, 4.582, 13.442], [9.486, 5.343, 15.134], [3.156, 0.192, 14.03], [8.749, 8.346, 15.321], [8.196, 0.934, 12.239], [4.131, 9.378, 17.132]]}, "structure_after_r2SCAN": {"cell_angstrom": [10.5, 10.5, 28.0], "elements": "O O O Si O Si O Si O O O Si Si O Si O Si O O Si O O O Si Si O O O Si Si O Si O Si O Si O Si O Si O O Si O Si O O O O Si O O O O O O O O O O Si O Si O Si O O O O O Si O O O O O Hf O Hf Hf Hf Hf O O O O Hf O O Hf O O Hf O O Hf O O Hf O O O Hf O O O O Hf O Hf Hf O O O Hf O Hf O Hf O Hf O O Hf O O O O O O O O O O Hf Hf O Hf O Hf O O Hf O Hg O O Hg Hg Hg O O", "tags": "00010110010111000001011011011100011010101001101101001010110000110101000111112111221121212222221222112111212122122211121211122221211211212212211211111111", "positions_angstrom": [[5.747, 2.725, 7.78], [1.735, 3.892, 5.812], [0.318, 4.396, 7.958], [6.006, 3.41, 9.203], [6.294, 5.914, 7.64], [3.494, 4.432, 10.624], [2.132, 4.04, 9.834], [0.259, 4.372, 6.331], [9.318, 0.576, 5.55], [8.246, 5.352, 12.284], [5.131, 6.697, 5.544], [9.732, 8.464, 11.435], [0.854, 4.909, 9.403], [0.294, 1.779, 12.623], [8.843, 1.992, 6.21], [10.344, 5.91, 5.927], [7.461, 5.685, 8.742], [9.013, 8.357, 6.19], [1.593, 8.544, 7.914], [6.721, 7.833, 10.849], [6.5, 4.325, 5.589], [5.55, 8.736, 10.132], [10.109, 9.779, 12.283], [5.953, 2.95, 6.191], [1.506, 7.976, 9.391], [6.213, 7.085, 12.227], [3.918, 0.04, 8.777], [10.274, 4.917, 10.645], [9.838, 5.465, 12.116], [4.221, 8.938, 9.16], [9.634, 3.344, 5.72], [9.035, 6.769, 6.392], [1.346, 0.962, 8.582], [4.439, 2.448, 15.763], [2.339, 8.385, 18.757], [6.416, 5.857, 6.011], [0.195, 8.505, 10.139], [2.049, 9.017, 6.431], [6.021, 2.324, 10.386], [10.226, 0.905, 8.613], [7.082, 6.535, 10.0], [4.352, 7.884, 7.883], [3.193, 3.701, 6.54], [1.408, 6.403, 9.228], [6.714, 5.565, 12.744], [0.735, 9.336, 5.574], [2.926, 8.458, 10.075], [3.258, 5.798, 11.434], [9.304, 1.963, 7.779], [5.35, 2.844, 11.78], [8.743, 6.346, 7.964], [9.842, 10.011, 7.886], [5.651, 1.382, 15.454], [4.4, 3.028, 5.626], [8.139, 8.58, 11.075], [3.531, 5.275, 7.021], [4.781, 4.452, 9.569], [3.768, 3.123, 11.568], [7.236, 1.981, 5.875], [2.794, 10.474, 6.539], [9.833, 9.723, 6.286], [7.792, 6.409, 5.436], [9.761, 0.845, 11.805], [5.593, 1.759, 12.901], [3.943, 6.858, 6.647], [9.86, 0.955, 10.18], [7.516, 4.09, 9.059], [10.121, 7.09, 12.239], [2.828, 7.73, 5.833], [3.059, 2.506, 7.662], [2.815, 0.906, 7.891], [3.2, 2.302, 14.681], [1.916, 0.553, 18.25], [2.909, 5.921, 17.734], [7.044, 9.112, 16.644], [0.235, 8.886, 16.596], [0.5, 5.974, 22.019], [2.23, 3.569, 18.807], [7.455, 2.51, 18.2], [0.455, 4.13, 18.065], [2.251, 8.639, 20.914], [7.499, 5.975, 22.019], [5.947, 4.326, 12.081], [4.069, 9.017, 13.77], [7.501, 7.227, 20.436], [5.675, 8.691, 18.872], [9.249, 8.638, 20.917], [6.118, 0.813, 18.371], [7.498, 4.503, 20.632], [5.747, 3.388, 20.921], [0.499, 9.754, 20.632], [9.248, 4.827, 22.446], [7.501, 0.723, 22.025], [7.497, 1.977, 20.444], [7.136, 9.725, 14.232], [0.5, 0.722, 22.026], [5.754, 10.076, 22.447], [2.25, 4.825, 22.449], [0.479, 7.719, 18.321], [8.677, 2.32, 14.643], [7.502, 9.756, 20.628], [-0.026, 5.974, 17.789], [7.216, 1.192, 13.911], [5.437, 5.841, 18.079], [5.744, 2.019, 22.398], [0.421, 3.693, 16.166], [2.248, 7.267, 22.387], [0.227, 10.791, 17.298], [5.749, 7.27, 22.389], [3.998, 5.975, 22.017], [4.158, 7.46, 18.013], [3.996, 4.502, 20.629], [9.247, 10.074, 22.45], [9.251, 2.017, 22.398], [0.072, 2.571, 14.475], [8.757, 0.809, 17.746], [6.464, 5.544, 16.302], [2.247, 2.015, 22.4], [7.408, 9.765, 18.405], [5.747, 4.829, 22.443], [3.92, 0.505, 18.453], [5.732, 3.371, 18.871], [7.395, 3.861, 16.777], [2.247, 3.385, 20.924], [0.499, 7.226, 20.434], [4.0, 7.228, 20.434], [2.252, 10.073, 22.445], [4.736, 4.046, 16.072], [9.252, 7.268, 22.391], [5.061, 7.339, 16.056], [0.53, 0.965, 15.535], [0.499, 1.975, 20.442], [3.888, 2.125, 17.285], [6.492, 5.522, 14.302], [9.247, 3.387, 20.923], [4.042, 4.262, 18.083], [3.996, 1.976, 20.442], [5.752, 8.639, 20.915], [9.274, 3.337, 18.784], [4.002, 0.722, 22.025], [4.004, 9.755, 20.631], [8.192, 6.658, 16.178], [5.415, 9.166, 15.496], [0.499, 4.502, 20.632], [3.652, 7.396, 12.577], [9.306, 8.797, 18.799], [10.485, 4.68, 13.42], [9.474, 5.55, 15.095], [3.33, 0.44, 13.906], [8.888, 8.851, 15.341], [8.236, 1.101, 12.225], [4.13, 9.668, 16.955]]}, "run_times": ["melt and quench of 2 cells with the learned potential PET-MAD, 64 runs (152 atoms): 1,968 to 5,319 s each on 4 vCPUs (AMD EPYC, Intel Xeon).", "r²SCAN relaxation, 122 runs (152 atoms): 125 to 1,780 s each on 16 vCPUs (AMD EPYC, Intel Xeon).", "HSE06 single point, 4 runs (152 atoms): 335 to 426 s each on 16 vCPUs (AMD EPYC)."]}